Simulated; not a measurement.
{"formula": "Cd2BeO3", "space_group": "Cmc2_1", "property": "effective masses", "method": {"name": "r²SCAN without spin–orbit coupling or phonons, as the bare bands' conductivity masses, averaged over each edge's carriers at 300 K", "program": "The DFT code and BoltzTraP2 26.3.1"}, "notes": ["A carrier's mass is the harmonic mean over directions.", "The distance to the next band is the least at one k-point, among the states within 0.1 eV of the edge.", "Coordinates of k are in the reciprocal axes of the conventional cell.", "The remaining notes are on the crystal's structure and ground state.", "The gap of an oxide of Zn, Cd, In or tetravalent Sn in r²SCAN is often half the real one."], "caution": "Some of these results are doubtful; see the notes after them.", "structure": {"cell": {"a": 10.066, "b": 5.78, "c": 4.972}, "sites": [["Cd", "8b", 0.1554, 0.186, 0], ["Be", "4a", 0, 0.3484, 0.4795], ["O", "4a", 0, 0.4127, 0.1562], ["O", "8b", 0.1367, 0.1936, 0.5453]], "relaxed_in": "r²SCAN", "starting_structure": "a calculated one from the Alexandria database"}, "values": {"electron_mass_mₑ": 0.27, "electron_masses_by_direction_mₑ": {"along a": 0.25, "along b": 0.25, "along c": 0.32}, "electron_density_of_states_mass_mₑ": 0.26, "effective_density_of_conduction_states_at_300_K_per_cm3": 3.4e+18, "conduction_bottom_at": "Γ", "distance_to_the_next_conduction_band_eV": 3.86, "hole_mass_mₑ": 1.6, "hole_masses_by_direction_mₑ": {"along c": 0.78, "along b": 2.2, "along a": 7.5}, "hole_density_of_states_mass_mₑ": 3.8, "effective_density_of_valence_states_at_300_K_per_cm3": 1.8e+20, "valence_top_at": "near k = (0, 0, 0.48)", "distance_to_the_next_valence_band_eV": 0.0}, "ground_state": {"method": "r²SCAN", "program": "dft", "energy_above_hull_meV_per_atom": 82, "magnetic_order": "none"}, "notes_on_the_results": {"notes": ["The gap of these bands, 1.18 eV, is well under HSE06's with spin–orbit coupling, 2.15, so a light band's mass is probably too light."], "on_the_method": {"known_error": "These bands' gap is far from HSE06's, which our tests don't cover, and a light band's mass can then be off by a factor of two or more."}}, "run_times": {"this_property": ["r²SCAN single point with band energies (12 atoms, 72 k-points, bands at 68 k-points): 10 s on 4 vCPUs (AMD EPYC).", "r²SCAN single point with band energies, 5 runs (12 atoms, 72 k-points): from 9 s (bands at 218 k-points) to 13 s (bands at 274 k-points) on 16 vCPUs (AMD EPYC), summing to 55 s.", "BoltzTraP2, band interpolation and Boltzmann transport (12 atoms, 5 bands, 767 irreducible k-points): 31 s on 4 vCPUs (Intel Xeon).", "Together these used 17 vCPU-minutes."]}}